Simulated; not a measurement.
{"formula": "CoP", "space_group": "Cmc2_1", "property": "plasma frequency and Fermi velocity", "method": {"name": "r²SCAN", "program": "The DFT code and BoltzTraP2 26.3.1", "known_error": "In our tests on 28 metals, its plasma frequencies missed the measured ones by 13% in the median and were mostly too high, most of all in the magnets Fe and FeSn, at 1.7 and 2.6 times the measured."}, "notes": ["BoltzTraP2 interpolated the bands from 625 irreducible k-points. The sums over the Fermi surface are at 300 K, without spin–orbit coupling. The plasma frequency is Drude's, unscreened. All electrons are taken to have one mean free path λ, which isn't calculated. Correlations that make electrons heavier are left out.", "The remaining notes are on the crystal's structure and ground state.", "r²SCAN puts the magnetic metals Cr, Fe and Co too low in energy beside many of their compounds, so one that has been made can seem unstable, most of all where that element is among its competing phases."], "values": {"plasma_frequency_eV": 1.6, "rms_fermi_velocity_1e5_m_per_s": 1.64, "resistivity_times_mean_free_path_1e-16_ohm_m2": 33.7, "lowest_plasma_frequency_eV": 1.19, "highest_plasma_frequency_eV": 1.89, "resistivity_times_mean_free_path_along_best_axis_1e-16_ohm_m2": 24.7, "resistivity_times_mean_free_path_along_worst_axis_1e-16_ohm_m2": 57.0}, "structure": {"cell": {"a": 9.756, "b": 5.799, "c": 4.944}, "sites": [["Co", "4a", 0, 0.0408, 0], ["Co", "8b", 0.1395, 0.4438, 0.0316], ["P", "4a", 0, 0.3067, 0.3269], ["P", "8b", 0.1651, 0.1866, 0.7002]], "relaxed_in": "r²SCAN", "starting_structure": "a guess, made by putting other elements into another crystal's structure, and relaxing or resizing it with learned potentials"}, "ground_state": {"method": "r²SCAN", "program": "dft", "energy_above_hull_meV_per_atom": 42, "magnetic_order": "none"}, "notes_on_the_results": {"notes": ["The plasma frequency is 1.89 eV along a, 1.62 along b and 1.19 along c, with a root mean square of 1.60. On their own k-mesh, these sums have 0.42 states per eV and atom at the Fermi level.", "The resistivity times λ is 24.7 × 10⁻¹⁶ Ω m² along a, 32.4 along b and 57.0 along c, with a harmonic mean of 33.7.", "The remaining notes are on the crystal's structure and ground state.", "The crystal lies 42 meV per atom above another structure of this formula, a measured one (COD 9008928) in space group Pnma."]}, "run_times": {"this_property": ["r²SCAN single point with band energies, 5 runs (12 atoms, 300 k-points): from 14 s (bands at 92 k-points) to 42 s (bands at 320 k-points) on 16 vCPUs (Intel Xeon), summing to 2.5 min.", "BoltzTraP2, band interpolation and Boltzmann transport, 3 runs (12 atoms, 7 bands): from 3 s (92 irreducible k-points) to 5 s (625 irreducible k-points) on 4 vCPUs (Intel Xeon), summing to 13 s.", "Together these used 41 vCPU-minutes."]}}